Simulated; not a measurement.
{"formula": "VRu", "space_group": "Pm-3m", "property": "surface energy and work function", "of": {"face": "(1 1 0)", "termination": "VRu, with VRu at 2.12 Å beneath it as cut"}, "method": {"name": "r²SCAN on a slab", "program": "dft", "known_error": "In our r²SCAN tests on four faces of Fe and Ni, work functions were 0.25 to 1.0 eV too low, and Fe's mean surface energy matched measurement; other magnets' are untested."}, "notes": ["Those differ slightly, which adds to the error of any difference between the runs, and can by itself fail a check.", "The slab was started in the crystal's magnetic order, and no other was tried at the face.", "The surface stress is rough: in our test on one face of a metal, it went from 0.8 to 1.9 N/m with the mesh and the thickness.", "The moments are sizes, for each element's outermost atoms, however deep those lie. Each is within a sphere whose radius is about 0.4 of its atom's shortest bond, so a change in that bond at the face changes the value by that alone.", "The cut breaks 31.5 V–Ru (2.60 Å), 15.8 Ru–Ru (3.00 Å) and 15.8 V–V (3.00 Å) bonds per nm², for the two new faces together.", "The slab is bare and stoichiometric. A learned potential (PET-OMat) chose its cut and starting positions, from which r²SCAN relaxed it. A reconstruction may have been missed, and no other thickness was tried.", "The remaining notes are on the crystal's structure and ground state.", "A real form can lie above another if it is made at high pressure or temperature. DFT can also misrank two forms, as r²SCAN puts rutile above anatase, and hcp Co above bcc.", "r²SCAN can give a metal moments that are too large, or that the real one lacks, and can choose the wrong order."], "structure": {"cell": {"a": 2.996}, "sites": [["V", "1a", 0, 0, 0], ["Ru", "1b", 0.5, 0.5, 0.5]], "relaxed_in": "r²SCAN", "starting_structure": "a measured one from the Crystallography Open Database", "slab": {"atoms": 14, "thickness_A": 14.8, "surface_cell": {"a": 3.0, "b": 4.24, "gamma": 90.0}}}, "values": {"surface_energy_J_per_m2": 2.61, "work_function_eV": 4.8, "tensile_surface_stress_averaged_over_directions_N_per_m": 3.1, "outer_atoms_move_out_from_slab_middle_A": {"V": 0.05, "Ru": -0.13}, "moment_within_spheres_of_topmost_atoms_μB": {"V": 1.53}, "their_moment_within_spheres_in_the_crystal_μB": {"V": 0.93}}, "ground_state": {"method": "r²SCAN", "program": "dft", "energy_above_hull_meV_per_atom": 17, "magnetic_order": "ferromagnetic"}, "notes_on_the_results": {"notes": ["The remaining notes are on the crystal's structure and ground state.", "The crystal's relaxation began in space group P4/mmm with 2 atoms in the primitive cell, and ended within 0.03 Å of the higher symmetry of space group Pm-3m.", "Another structure of this formula, one from OQMD in space group Pmma, lies 6 meV per atom below the crystal."]}, "run_times": {"this_property": ["The learned potential PET-OMat, first guess at the structure, which DFT may not use (2 atoms): 7 s on 4 vCPUs (AMD EPYC).", "The learned potential PET-OMat, screening and relaxations of candidate slabs, 3 runs (at most 96 atoms): from 17 s (1 face) to 64 s (7 faces) on 16 vCPUs, summing to 1.8 min.", "r²SCAN relaxation in a fixed cell, 4 runs (spin-polarised, cell with vacuum): from 24 s (10 atoms, 169 k-points, 4 steps) to 4.2 min (28 atoms, 45 k-points, 8 steps) on 16 vCPUs (AMD EPYC), summing to 5.8 min.", "r²SCAN single point, 7 runs (spin-polarised): from 11 s (4 atoms, 3,718 k-points) to 3.8 min (28 atoms, 104 k-points, cell with vacuum) on 16 vCPUs (AMD EPYC), summing to 7.5 min.", "r²SCAN single point, 3 runs (2 atoms, spin-polarised): from 31 s (7,942 k-points) to 49 s (7,657 k-points) on 4 vCPUs (AMD EPYC), summing to 2.0 min.", "r²SCAN relaxation in a fixed cell (14 atoms, 81 k-points, spin-polarised, cell with vacuum, 5 steps): 3.7 min on 16 vCPUs (AMD EPYC).", "Together these used 5.2 vCPU-hours.", "These runs were for 5 cuts of its faces together."]}}